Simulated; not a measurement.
{"formula": "ZrNbAu2Ge4", "space_group": "P4mm", "property": "orbital make-up of the electronic states", "method": {"name": "r²SCAN, with Löwdin's projections of the states", "program": "our DFT code", "known_error": "In our tests on 61 crystals, our DFT code and VASP agreed within 0.05 eV on a centre and 1 point on a share nine times in ten, but another choice of orbitals often changes a share by 10 to 60% of itself, and typically moves a centre by 0.1 eV, or by 0.3 for an early metal's d and 0.7 for a metal's p."}, "notes": ["Our DFT code projects the states on free atoms' orbitals, made orthogonal by Löwdin's method, and our own script averages over energy, so counts and shares are approximate.", "A shell's centre is the mean energy of the middle 80% of its filled states, over all its element's atoms, and its marks are the means around their 10% and 90% points. Its count includes its share of the bonds, so a formally empty shell has one too.", "Energies are from the Fermi level, and states are counted down to −12 eV, or −17 for Zr 4d, Nb 4d, Ge 4s and Ge 4p. A shell may have gaps between its marks, so its centre is a mean and needn't be a level. Weight in a distant band can pull a mark far out, and the centre too.", "Densities of states are of both spins, and are converged to about 5%, except beside narrow peaks and in dips. Those at the Fermi level are averaged over about 0.1 eV, so beside a steep edge they take in its tail.", "The rest of the states lies in shells that aren't named, such as most elements' outer s, or in no orbital, as between the atoms. Most metals' empty p shells aren't projected on, so their neighbours' counts and shares take in part of that weight.", "These states are calculated without spin–orbit coupling, which would split Au 5d."], "values": {"filled_shells": {"Zr 4d": {"electrons_per_atom": 3.2, "centre_eV": -2.42, "lower_mark_eV": -7.3, "upper_mark_eV": -0.5}, "Nb 4d": {"electrons_per_atom": 4.4, "centre_eV": -2.56, "lower_mark_eV": -7.1, "upper_mark_eV": -0.6}, "Au 5d": {"electrons_per_atom": 9.6, "centre_eV": -5.08, "lower_mark_eV": -7.0, "upper_mark_eV": -2.7}, "Ge 4s": {"electrons_per_atom": 1.4, "centre_eV": -8.89, "lower_mark_eV": -11.4, "upper_mark_eV": -3.9}, "Ge 4p": {"electrons_per_atom": 2.8, "centre_eV": -3.61, "lower_mark_eV": -8.1, "upper_mark_eV": -1.0}}, "states_at_the_fermi_level_per_eV_per_atom": 0.25, "mean_states_per_eV_per_atom_in_ranges_from_the_fermi_level": {"−1.5 to 0 eV": 0.46, "−0.3 to 0 eV": 0.24, "0 to 0.3 eV": 0.33, "0 to 1.5 eV": 0.4}, "shares_at_the_fermi_level_percent": {"Ge 4p": 33, "Nb 4d": 27, "Zr 4d": 22, "Au 5d": 5, "Ge 4s": 5, "the rest": 9}, "states_at_the_fermi_level_per_eV_per_atom_of_its_element": {"Zr 4d": 0.44, "Nb 4d": 0.54, "Au 5d": 0.053, "Ge 4s": 0.023, "Ge 4p": 0.17}}, "structure": {"cell": {"a": 3.827, "c": 9.604}, "sites": [["Zr", "1a", 0, 0, 0], ["Nb", "1b", 0.5, 0.5, 0.4372], ["Au", "2c", 0.5, 0, 0.7175], ["Ge", "1a", 0, 0, 0.5114], ["Ge", "1b", 0.5, 0.5, 0.9256], ["Ge", "2c", 0.5, 0, 0.2264]], "relaxed_in": "r²SCAN", "starting_structure": "a calculated one from the Open Quantum Materials Database"}, "ground_state": {"method": "r²SCAN", "program": "our DFT code", "energy_above_hull_meV_per_atom": 109, "magnetic_order": "none"}, "notes_on_the_results": {"notes": ["Within 1.5 eV of the Fermi level the density of states, per eV and atom and averaged over about 0.1 eV, is highest (0.85) at −0.75 eV. It stays above half of that from −1.03 to −0.53 eV. Within 1.5 eV of the Fermi level it is lowest (0.23) at +0.40 eV."]}, "run_times": {"this_property": ["Our DFT code, r²SCAN single point with density of states (8 atoms, 324 k-points, 2,023-point k-mesh for the density of states): 2.5 min on 4 vCPUs (Intel Xeon)."]}}